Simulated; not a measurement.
{"step": "CHCHCH* → C2H2* + CH*", "covered_by": "Si*, 15 in the cell, or 13.0 a nm²", "face": "NiSi(111)", "about": "Part of a network of reactions for the thermal atomic layer deposition of NiSi on itself. The slab was cut from the crystal at rev-vdW-DF2's lattice (a = 5.156, b = 3.364, c = 5.600 Å), and is 8.2 Å thick, with its lowest 57% of atoms held and Ni and Si outermost. In rev-vdW-DF2 it had the lowest surface energy, by only 1 to 3%, of 39 endings of 9 low-index faces that aren't polar, each in its smallest cell, at chemical potentials midway between those of the film's equilibria with its two neighbouring solids. In rev-vdW-DF2's tests of this slab with Cl, CO and an adatom, a finer k-mesh than the energies' moved an energy of adsorption by up to 0.01 eV (0.8%), a wider cell (where the site was the same) by 0.009 eV (0.7%), and more held layers by 0.03 eV (2.3%), where the percentages are of those energies' mean size.", "method": "Plane-wave PAW DFT in our DFT code. rev-vdW-DF2 made the structures and vibrations, from starts that learned potentials proposed, and r²SCAN+rVV10, optB88-vdW and RPBE are single points on those structures. optB88-vdW is close kin to rev-vdW-DF2, so their agreement shows little. RPBE has no dispersion, so it binds large fragments too weakly, to the slab and to each other. A star marks what is adsorbed. Energies are electronic, with no zero-point energy unless they say so. PET-MAD ran with D3 dispersion. The slab is Ni42Si48, with its lowest 51 atoms held, in a cell of 1.16 nm² by 25 Å, with a dipole correction. Its k-mesh is 2×2 shifted for structures and 3×3 shifted for energies, which are extrapolated from a Gaussian smearing of 0.2 eV. Each energy had a search for lower electronic states. rev-vdW-DF2's also tested for a magnet, and the other methods have spin only where it found one. In a bond or a structure the slab's atoms are marked (s) and the layer's (l), and z is from the slab's highest atom under the layer alone. Atoms count as bonded within 1.22 times the sum of their covalent radii plus 0.1 Å, and hollows of different stacking aren't told apart. Wavenumbers are with the slab held still, so by the reduced mass the stretch of a bond to one of its atoms is too low, by up to about half where that atom is much the lighter. The layer is held still too, so the stretch of a heavy atom's bond to one of its light atoms can be several times too low. The layer serves as the surface. Its atoms stay near their places in the lowest arrangement found in which all touch the slab, and none of the slab's moves by over about 1.8 Å. Each energy is taken against that layer alone. Whatever the equation names is added to the whole layer. Whether such a layer would form, or last at a process's temperature, isn't tested here. Each reactant and product is at its lowest found, in a cell of its own with the whole layer.", "the_layer_alone_in_rev-vdW-DF2": {"copies_by_their_bonds": {"Si to 2 Si": 6, "Si to 2 Ni and 1 Si": 3, "Si to 1 Ni and 2 Si": 3, "Si to 1 Ni and 1 Si": 3}, "contacts_of_bonding_length_between_copies": {"Si–Si": 21}}, "search": "The learned potential PET-MAD began 18 scans and 40 guesses with the bonds half made, and refined the lowest. DFT tried 3 of its lowest paths, and a lower one may exist. Moves between sites are taken to be faster than the step.", "known_errors": ["Against 15 barriers of small molecules on Ru, Rh, Ir and NiAl, derived from measurements (three are those of functionals that match molecular beams, one of them RPBE), the mean absolute error was 0.41 eV (46% of the mean size) in rev-vdW-DF2, 0.50 (55%) in r²SCAN+rVV10, 0.35 (39%) in optB88-vdW and 0.16 (18%) in RPBE. On average rev-vdW-DF2 put the 7 from the gas 0.56 eV (77%) too low, the 5 splittings on the surface 0.29 eV (31%) too low and the 3 recombinations 0.28 eV (22%) too high. In rev-vdW-DF2, 29 differences between them of over 0.2 eV (0.87 on average) were 58% off, and 86% had the right sign. So rev-vdW-DF2 missed our pass mark (0.2 eV and 25%, with differences under 50% off and 85% right in sign). RPBE met it. Trends between faces are barely tested. No measured case had a halogen, a precursor or a large ligand, or was on Mo or a silicide.", "That check is of clean faces. Among spectators only two values were checked, water's binding among O on Ru and CO's barrier to burning among O on Rh (with 0.44 of a layer, against the measured 0.5), and the mean absolute error was 0.18 eV (20% of the mean size) in rev-vdW-DF2, 0.33 (37%) in r²SCAN+rVV10, 0.18 (21%) in optB88-vdW and 0.27 (30%) in RPBE. These are too few for a pass.", "A lower arrangement may exist. A fragment that is no step's reactant has seldom had such a start.", "Of 161 random states and tops on covered faces, a search twice as long from another seed found one lower by over 0.1 eV for 29 (18%), by 1.12 eV at most, and only a higher one for 25. It found one for 1 of the 2 that had none.", "In 14 random cases with no spin in the narrower cells, VASP's r²SCAN+rVV10 gave the saddles' heights over their two ends within 0.008 eV of this program's on average (1.0% of their mean size), and 0.04 eV at worst."], "outcome": "The top is a saddle that was converged on DFT's forces, with a negative curvature along its mode. DFT relaxations from its two sides gave the structures before and after it. Those could stop at 0.05 eV/Å, so either may be a shelf and no true minimum.", "top_above_the_reactants_eV": {"covered": {"rev-vdW-DF2": 1.7, "r²SCAN+rVV10": 1.83, "optB88-vdW": 1.71, "RPBE": 1.81, "range": "0.13 eV, 7% of their mean size (0.13 eV without RPBE)"}, "clean": {"rev-vdW-DF2": 1.6, "r²SCAN+rVV10": 1.6, "optB88-vdW": 1.67, "RPBE": 1.78}}, "top_above_the_products_eV": {"covered": {"rev-vdW-DF2": 1.52, "r²SCAN+rVV10": 1.71, "optB88-vdW": 1.43, "RPBE": 1.35, "range": "0.36 eV, 24% of their mean size (0.28 eV without RPBE)"}, "clean": {"rev-vdW-DF2": 1.42, "r²SCAN+rVV10": 1.54, "optB88-vdW": 1.4, "RPBE": 1.53}}, "reaction_energy_eV": {"covered": {"rev-vdW-DF2": 0.19, "r²SCAN+rVV10": 0.12, "optB88-vdW": 0.28, "RPBE": 0.46, "range": "0.34 eV, 130% of their mean size (0.16 eV without RPBE)", "signs": "agree"}, "clean": {"rev-vdW-DF2": 0.18, "r²SCAN+rVV10": 0.06, "optB88-vdW": 0.27, "RPBE": 0.25}}, "rise_of_the_top_from_the_clean_face_eV": {"rev-vdW-DF2": 0.39, "r²SCAN+rVV10": 0.7, "optB88-vdW": 0.26, "RPBE": 0.38, "range": "0.44 eV, 102% of their mean size (0.44 eV without RPBE)", "signs": "agree"}, "rates": {"about": "By transition-state theory, at kT/h over the highest in free energy of the top and the two sides, with no tunnelling, diffusion or count of equivalent paths. Where two fragments meet, a constant is per site, and is to be multiplied by both coverages. The adsorbate's atoms vibrate harmonically on a rigid slab, with imaginary modes and those under 50 cm⁻¹ raised to that, which understates the entropy of what is loosely bound. They leave out the layer's own vibrations and the entropy of its arrangements.", "°C": [200, 300, 400], "forward": {"rev-vdW-DF2_zero_point_change_to_the_top_eV": -0.11, "rev-vdW-DF2_prefactor_over_the_top_at_300_°C_per_s": "6.4e+12", "log10_rate_constant_per_s": {"rev-vdW-DF2": [-4.2, -1.2, 1.0], "r²SCAN+rVV10": [-5.5, -2.2, 0.1], "optB88-vdW": [-4.3, -1.2, 0.9], "RPBE": [-5.3, -2.1, 0.2], "range": [1.3, 1.0, 0.9], "range_without_RPBE": [1.3, 1.0, 0.9]}}, "backward": {"rev-vdW-DF2_zero_point_change_to_the_top_eV": -0.05, "rev-vdW-DF2_prefactor_over_the_top_at_300_°C_per_s": "2.2e+13", "log10_rate_constant_per_s": {"rev-vdW-DF2": [-2.4, 0.5, 2.4], "r²SCAN+rVV10": [-4.4, -1.2, 1.0], "optB88-vdW": [-1.4, 1.2, 3.1], "RPBE": [-0.6, 1.9, 3.7], "range": [3.8, 3.1, 2.7], "range_without_RPBE": [3.0, 2.4, 2.1]}}}, "in_rev-vdW-DF2": {"apart": {"CHCHCH*": "C to 1 Si; C to 2 Si", "CH*": "C to 3 Si", "C2H2*": "C to 2 Si (×2)"}, "along_the_path": {"before": {"eV_against_the_top_on_the_structures_mesh": -1.25, "parting_C1–C3_Å": 1.59, "bonded": "C to 2 Si (×2); C to 1 Si"}, "top": {"eV_against_the_top_on_the_structures_mesh": 0.0, "parting_C1–C3_Å": 2.6, "bonded": "C to 2 Si (×2); C to 1 Si"}, "after": {"eV_against_the_top_on_the_structures_mesh": -0.23, "parting_C1–C3_Å": 3.02, "bonded": "C to 2 Si; C to 1 Si (×2)"}}, "at_the_top": {"bonds_to_the_slab_Å": {"C1–Si(l)": [1.81, 1.82], "C3–Si(l)": [1.88], "C5–Si(l)": [1.91, 2.4]}, "own_bonds_Å": {"C1–H2": 1.1, "C3–H4": 1.09, "C3–C5": 1.41, "C5–H6": 1.1}, "bader_charge_e": -3.08, "bader_charges_e": {"C1": -1.68, "H2": 0.04, "C3": -0.7, "H4": 0.04, "C5": -0.83, "H6": 0.04}, "work_function_eV": {"the_layer_alone": 4.43, "with_it": 4.17}, "wavenumbers_cm-1": "170i 231 313 408 461 528 588 614 648 684 863 894 1082 1222 1238 2970 3010 3038", "structure_Å": "C1 0.00 0.00 2.75; H2 0.33 0.00 3.80; C3 -2.01 1.55 3.29; H4 -1.84 1.08 4.26; C5 -1.66 2.91 3.18; H6 -1.20 3.36 4.07; Si(l) -0.01 -1.60 1.88; Si(l) 0.91 1.11 1.64; Si(l) -2.99 0.61 1.99; Si(l) 0.16 3.38 1.68; Si(l) -2.33 4.18 1.92"}}, "run_times": ["a search for a fragment's layers with the learned potential PET-MAD (111 atoms): 1,681 s on 16 vCPUs (AMD EPYC).", "anneals by molecular dynamics, and relaxations with a learned potential, and not DFT (105 atoms): 44 s on one shared H100.", "relaxations with a learned potential, and not DFT (105 atoms): 4 s on one shared H100.", "rev-vdW-DF2 relaxation of a slab in our DFT code, 4 runs (105 atoms): 53 to 99 s each on 16 vCPUs (AMD EPYC, Intel Xeon).", "rev-vdW-DF2 single point on a slab in our DFT code, with a search for lower electronic states, 3 runs (105 to 111 atoms): 82 to 359 s each on 16 vCPUs (AMD EPYC, Intel Xeon).", "a search for a fragment's poses with the learned potential PET-MAD (111 atoms): 729 s on 16 vCPUs (AMD EPYC).", "a search for a step's saddles with the learned potential PET-MAD (111 atoms): 1,398 s on 16 vCPUs (Intel Xeon).", "rev-vdW-DF2 search for a saddle and its ends in our DFT code, with the learned potential PET-MAD choosing the steps (111 atoms): 1,129 s on 16 vCPUs (Intel Xeon).", "r²SCAN+rVV10 single point on a slab in our DFT code, with a search for lower electronic states, 2 runs (105 to 111 atoms): 137 to 534 s each on 16 vCPUs (AMD EPYC, Intel Xeon).", "optB88-vdW single point on a slab in our DFT code, with a search for lower electronic states, 2 runs (105 to 111 atoms): 40 to 70 s each on 16 vCPUs (AMD EPYC).", "RPBE single point on a slab in our DFT code, with a search for lower electronic states, 2 runs (105 to 111 atoms): 33 to 49 s each on 16 vCPUs (AMD EPYC).", "rev-vdW-DF2 force constants of an adsorbate by finite differences in our DFT code (111 atoms): 685 s on 16 vCPUs (AMD EPYC)."]}